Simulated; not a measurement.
{"formula": "GdPtSb", "space_group": "F-43m", "property": "lattice thermal conductivity", "of": {"temperature_K": 300}, "method": {"name": "the phonons' Boltzmann equation with three-phonon, four-phonon and isotope scattering but none by spins, and wave-like tunnelling between branches, on forces from r²SCAN", "program": "The DFT code, phono3py 4.13 and FourPhonon 1.3, with our own scripts for the force constants", "known_error": "In our test of r²SCAN near 300 K on 44 crystals that are bonded in three dimensions, it lay typically 13% above single crystals' measured values and 50% above polycrystals', and one in ten was off by a factor of 2. None of those was a metal or a magnet, or held hydrogen."}, "notes": ["The crystal is taken as perfectly ordered, and any mixing of its elements on one kind of site, as in a solid solution, would usually lower the conductivity, and greatly if their masses differ widely.", "The conductivity is a mean over directions, for the perfect lattice as it is at 0 K, whether or not that survives to this temperature.", "The strongest bonds set the cubic forces' share, which says little of a loosely held atom.", "The carriers' medians are weighted by the heat that each mode carries, and that of the free path needn't be the product of the other two. These medians follow whichever modes still carry the heat, so more scattering can raise them.", "Branches are counted from the lowest at each wavevector.", "The phonons' mesh has 4,913 wavevectors, and a listed mode's share of the heat is that of all its equivalent wavevectors together. The modes nearest Γ also stand for the longer waves that the mesh misses, so their shares, and those of the lowest frequencies, depend on the mesh.", "Tunnelling between branches is in the conductivity, and is left out of the shares of the heat and of the medians.", "The grains' walls are taken to scatter every phonon.", "The heat capacity and the diffusivity too are the vibrations' alone.", "Wavevectors q are in the reciprocal axes of the conventional cell.", "The values leave out spin–orbit coupling.", "The remaining notes are on the crystal's structure and ground state.", "The ground state's two gaps alone don't show whether spin–orbit coupling has inverted the bands.", "With spin–orbit coupling a gap in r²SCAN is usually too narrow, unless the bands are inverted, so it needn't be nearer the real one than the gap without.", "r²SCAN can choose the wrong magnetic order, or give one to a crystal that really has none."], "caution": "Some of these results are doubtful; see the notes after them.", "structure": {"cell": {"a": 6.629}, "sites": [["Gd", "4a", 0, 0, 0], ["Pt", "4c", 0.25, 0.25, 0.25], ["Sb", "4b", 0.5, 0.5, 0.5]], "relaxed_in": "r²SCAN", "starting_structure": "a calculated one from the Materials Project"}, "values": {"conductivity_W_per_m_K": 4.0, "isotopically_pure_conductivity_W_per_m_K": 4.1, "conductivity_in_100_nm_grains_W_per_m_K": 2.7, "frequency_below_which_heat_is_carried_in_100_nm_grains_cm-1": {"50%": 67, "90%": 144}, "percent_of_heat_by_the_lowest_three_branches_in_100_nm_grains": 58, "lattice_thermal_diffusivity_mm2_per_s": 2.4, "isochoric_heat_capacity_MJ_per_m3_K": 1.66, "heat_carriers": {"median_free_path_nm": 22, "median_speed_km_per_s": 1.8, "median_lifetime_ps": 12, "percent_of_heat_capacity_that_carries_half_the_heat": 1.7}, "frequency_below_which_heat_is_carried_cm-1": {"50%": 47, "90%": 141}, "percent_of_heat_by_frequency_cm-1": {"0 to 20": 15, "20 to 40": 30, "40 to 60": 17, "60 to 80": 7, "80 to 100": 3, "100 to 120": 9, "120 to 140": 8, "140 to 160": 9, "over 160": 1}, "percent_of_heat_by_branch": {"1": 16, "2": 22, "3": 32, "4": 6, "5": 4, "6": 5, "7 to 9": 14}, "modes_that_carry_the_most_heat": [{"branch": 3, "at": "q = (1/17, 1/17, 1/17)", "equivalent_wavevectors": 8, "frequency_cm-1": 20, "speed_km_per_s": 3.8, "lifetime_ps": 110, "percent_of_heat": 6.8}, {"branch": 3, "at": "q = (2/17, 0, 0)", "equivalent_wavevectors": 6, "frequency_cm-1": 23, "speed_km_per_s": 3.9, "lifetime_ps": 130, "percent_of_heat": 5.8}, {"branch": 3, "at": "q = (3/17, 1/17, 1/17)", "equivalent_wavevectors": 24, "frequency_cm-1": 38, "speed_km_per_s": 3.6, "lifetime_ps": 28, "percent_of_heat": 3.2}, {"branch": 2, "at": "q = (1/17, 1/17, 1/17)", "equivalent_wavevectors": 8, "frequency_cm-1": 11, "speed_km_per_s": 2.1, "lifetime_ps": 140, "percent_of_heat": 2.6}, {"branch": 1, "at": "q = (1/17, 1/17, 1/17)", "equivalent_wavevectors": 8, "frequency_cm-1": 11, "speed_km_per_s": 2.1, "lifetime_ps": 140, "percent_of_heat": 2.6}, {"branch": 2, "at": "q = (2/17, 2/17, 0)", "equivalent_wavevectors": 12, "frequency_cm-1": 18, "speed_km_per_s": 2.1, "lifetime_ps": 120, "percent_of_heat": 2.5}, {"branch": 2, "at": "q = (3/17, 1/17, 1/17)", "equivalent_wavevectors": 24, "frequency_cm-1": 20, "speed_km_per_s": 2.0, "lifetime_ps": 59, "percent_of_heat": 2.1}, {"branch": 1, "at": "q = (3/17, 1/17, 1/17)", "equivalent_wavevectors": 24, "frequency_cm-1": 20, "speed_km_per_s": 1.9, "lifetime_ps": 61, "percent_of_heat": 2.0}], "heat_capacity_weighted_anharmonic_linewidth_percent_of_frequency": 1.5, "cubic_forces_at_classical_thermal_displacements_percent_of_harmonic": 16, "four_phonon_percent_of_heat_carrying_phonons_scattering": 9, "tunnelling_percent_of_conductivity": 2}, "ground_state": {"method": "r²SCAN", "program": "dft", "energy_above_hull_meV_per_atom": 0, "magnetic_order": "antiferromagnetic"}, "notes_on_the_results": {"notes": ["The force constants were fitted to the forces in 78 randomly displaced supercells, without the long-range forces of Born charges, which couldn't be calculated.", "The forces are those of the antiferromagnetic state that was calculated, at 0 K. Its spins then have less symmetry than the crystal, so the fit averages the force constants over their domains, and misses the harmonic forces by 0.9%. Heat that the spins carry is left out, and so is their scattering of phonons. That scattering would lower the lattice's part, above all where the spins are disordered. In our test at 300 K, MnF₂, MnO and MnTe, and NiO and Fe₂O₃ with a U, came out at 0.7 to 1.4 times their measured conductivities, but Cr₂O₃ at 3.4 times.", "The conductivity would be 10% higher without four-phonon scattering, and unchanged in the relaxation-time approximation.", "Our own correction for the longest sound waves, which phono3py's mesh samples poorly, gives 10% of the conductivity.", "By the fitted force constants, the lowest optical mode at Γ is 116 cm⁻¹, with 54% of its kinetic energy on Pt and 38% on Sb; and the lowest mode of the waves that double the cell, at L, is 61 cm⁻¹, moving the atoms mostly across the wavevector, with 72% of its kinetic energy on Pt and 23% on Gd. A mode can be low because its atoms are heavy, so these shares needn't show which atom is held most loosely.", "A separate calculation of its harmonic spectrum, by frozen waves, found no imaginary mode at its own wavevectors.", "The remaining notes are on the crystal's structure and ground state.", "Learned potentials relaxed some other structures of this formula and put them higher, and DFT didn't calculate them, so one may still be lower.", "Without spin–orbit coupling, a narrow gap in r²SCAN of a compound of Sb, Te, Hg or Tl can be too wide as well as too narrow."]}, "run_times": {"this_property": ["Drawing of randomly displaced supercells: 1 s on 4 vCPUs (AMD EPYC).", "r²SCAN single point, 82 runs (spin-polarised): from 20 s (18 atoms, 3×3×3 k-mesh) to 2.2 min (30 atoms, 80 k-points) on 16 vCPUs (AMD EPYC), summing to 68 min.", "PBEsol single point, 2 runs (6 atoms, spin-polarised): 6 s (64 k-points) and 13 s (256 k-points) on 4 vCPUs (AMD EPYC).", "PBEsol relaxation (6 atoms, 256 k-points, spin-polarised, 5 steps): 15 s on 4 vCPUs (AMD EPYC).", "PBEsol single point with band energies, 3 runs (6 atoms, 256 k-points, spin-polarised): from 10 s (bands at 3 k-points) to 25 s (bands at 98 k-points) on 4 vCPUs (AMD EPYC), summing to 46 s.", "phono3py and FourPhonon, phonon Boltzmann transport with three-phonon scattering and randomly sampled four-phonon processes, after a fit of force constants to given forces (3 atoms, 4,913 three-phonon q-points): 91 s on 16 vCPUs (AMD EPYC).", "Together these used 19 vCPU-hours."]}}